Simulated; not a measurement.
{"pair": "W–Ir", "atomic_numbers": [74, 77], "series": ["Short-range repulsion between W and another atom", "Short-range repulsion between Ir and another atom"], "about": "The energy of two neutral atoms as they're pushed together, over that of the separate atoms in the same method. It sets how an ion scatters and slows in plasma etching, sputtering and implantation. Each value is that of the lowest electronic state found with the nuclei at rest. A real collision can be too fast to stay in that state, and can eject electrons, and in a solid the neighbours change the last few eV.", "method": "All-electron calculations in PySCF, spin-unrestricted, with scalar relativity (spin-free X2C), Gaussian nuclei, density fitting and no spin–orbit coupling. The basis is Dyall's uncontracted all-electron triple-zeta one, to which we added even-tempered diffuse functions, and d and f functions in its gaps. It has no counterpoise correction. Of the functionals, r²SCAN is the main one, and only ωB97M-V has a term for dispersion.", "search": "At each distance r²SCAN searched the spins and the numbers of filled σ, π, δ and φ orbitals, in the like double-zeta basis, with real orbitals and the symmetry C2v. It moved one electron at a time, tried the neighbouring distances' configurations and orbitals, and tried opposite spins on the two atoms. The other methods ranked up to twelve of its configurations within 2 eV of its lowest, in that basis. Its own lowest few and each of theirs were then run in the triple-zeta basis, where each method gives its lowest. They all start from r²SCAN's orbitals, so they can miss a state that it puts higher or lacks, as where Hartree–Fock would part the two spins further, or slide into another of the same symmetry. No solution's stability was tested, so one may be a saddle point, and too high. For each free atom, up to eight within 2 eV were run in every method. A d-block atom was also run from every high-spin filling of its s and d orbitals, and of their hybrids. Under about 100 eV, Hartree–Fock then made a like search of its own for the pair, and gives the lower of its two results. MP2 and CCSD(T) weren't run on that search's states.", "formulas": "ZBL, Kr–C and Molière aren't calculations of this pair. They're the general screened Coulomb formulas that simulators of sputtering and implantation use, with the last two on Firsov's screening length, as in SDTrimSP's manual (Mutzke et al., report IPP 2019-02).", "numerical_checks": "A sample of 89 pairs was searched again, about twice as widely. Atoms with open d shells are the hardest to search, and there is one such atom in 39 of those pairs, and two in 14. Of the sample's 1845 distances, the second search was over 0.05 eV lower at 5 (at worst by 0.08 eV, for Mg–La at 2.2 Å, or 4% of its energy of 2.11 eV), and the first at 4 (at worst by 0.12 eV, for Br–Zr at 2 Å, or 7.1% of its energy of -1.67 eV). At 24 test geometries of 12 pairs, a much finer grid, exact integrals on the same density, and dropping fewer nearly dependent functions each moved r²SCAN's repulsion by at most 0.004 eV, and at most 0.7%.", "lab_check": "This sort of pair hasn't been checked against measurements, which we have only for pairs of noble gases. Pairs of noble gases missed our check against 26 curves of 14 pairs, which were fitted to the scattering of fast beams between 1954 and 1974, and mostly come from one review (Leonas, Sov. Phys. Usp. 15, 266 (1973)). At the middles of those curves, from 0.4 to 78 eV, r²SCAN's closest approach is off by a mean 5.4% (the mark was 5%, the signed mean is +3.7% and the worst 13%), CCSD(T)'s by 5.4% and the ZBL formula's by 9.7%. In its changes between pairs, of a mean 0.61 Å, r²SCAN is off by 21% (the mark was a third), with the right sign in 219 of the 222 over 0.1 Å.", "doubts": ["All the methods lack spin–orbit coupling, which is strong in Ir and W. In rough tests of six pairs with W, Pt, Pb or Bi (smeared r²SCAN without spin, in the double-zeta basis), it raised the repulsion by 8 to 48% at 2 to 5 eV, and moved it by up to 5% near 35 eV, and by at most 0.6% over 200 eV. So the last few eV are probably too low, and the free atom's spin needn't be the real one's."], "free_atoms_in_r²SCAN": {"W": {"spin": 6, "highest_filled_level_eV": -4.3}, "Ir": {"spin": 3, "highest_filled_level_eV": -5.71}}, "energies_eV": [{"distance_Å": 0.45, "r²SCAN": 7507.7, "LDA": 7489.4, "PBE0": 7502.5, "ωB97M-V": 7506.3, "Hartree–Fock": 7512.1, "ZBL": 8803.9, "Kr–C": 7231.8, "Molière": 9277.1}, {"distance_Å": 0.5, "r²SCAN": 5279.4, "LDA": 5263.6, "PBE0": 5276.0, "ωB97M-V": 5278.4, "Hartree–Fock": 5284.4, "ZBL": 6305.3, "Kr–C": 5095.4, "Molière": 6720.4}, {"distance_Å": 0.6, "r²SCAN": 2662.8, "LDA": 2652.3, "PBE0": 2660.0, "ωB97M-V": 2661.5, "Hartree–Fock": 2662.6, "ZBL": 3409.9, "Kr–C": 2668.8, "Molière": 3637.9}, {"distance_Å": 0.7, "r²SCAN": 1449.1, "LDA": 1441.3, "PBE0": 1447.6, "ωB97M-V": 1448.6, "Hartree–Fock": 1450.2, "ZBL": 1944.7, "Kr–C": 1473.3, "Molière": 2028.2}, {"distance_Å": 0.8, "r²SCAN": 823.1, "LDA": 816.8, "PBE0": 822.2, "ωB97M-V": 822.8, "Hartree–Fock": 825.8, "ZBL": 1154.4, "Kr–C": 843.7, "Molière": 1154.8}, {"distance_Å": 0.9, "r²SCAN": 479.7, "LDA": 474.6, "PBE0": 479.3, "ωB97M-V": 479.6, "Hartree–Fock": 483.3, "ZBL": 707.9, "Kr–C": 495.8, "Molière": 668.0}, {"distance_Å": 1.0, "r²SCAN": 285.1, "LDA": 280.8, "PBE0": 285.0, "ωB97M-V": 285.2, "Hartree–Fock": 289.2, "ZBL": 446.3, "Kr–C": 296.8, "Molière": 391.2}, {"distance_Å": 1.1, "r²SCAN": 171.3, "LDA": 167.5, "PBE0": 171.3, "ωB97M-V": 171.5, "Hartree–Fock": 175.6, "ZBL": 288.3, "Kr–C": 180.2, "Molière": 231.4}, {"distance_Å": 1.2, "r²SCAN": 102.6, "LDA": 99.02, "PBE0": 102.7, "ωB97M-V": 102.8, "Hartree–Fock": 107.7, "ZBL": 190.4, "Kr–C": 110.5, "Molière": 138.1}, {"distance_Å": 1.3, "r²SCAN": 60.29, "LDA": 56.83, "PBE0": 60.34, "ωB97M-V": 60.61, "Hartree–Fock": 65.8, "ZBL": 128.3, "Kr–C": 68.38, "Molière": 82.94}, {"distance_Å": 1.4, "r²SCAN": 34.03, "LDA": 30.69, "PBE0": 34.15, "ωB97M-V": 34.43, "Hartree–Fock": 39.93, "ZBL": 87.99, "Kr–C": 42.59, "Molière": 50.12}, {"distance_Å": 1.5, "r²SCAN": 17.81, "LDA": 14.6, "PBE0": 18.03, "ωB97M-V": 18.34, "Hartree–Fock": 24.1, "ZBL": 61.33, "Kr–C": 26.68, "Molière": 30.44}, {"distance_Å": 1.6, "r²SCAN": 7.875, "LDA": 4.779, "PBE0": 8.173, "ωB97M-V": 8.517, "Hartree–Fock": 14.47, "ZBL": 43.35, "Kr–C": 16.79, "Molière": 18.57}, {"distance_Å": 1.8, "r²SCAN": -1.598, "LDA": -4.513, "PBE0": -1.195, "ωB97M-V": -0.784, "Hartree–Fock": 5.339, "ZBL": 22.44, "Kr–C": 6.728, "Molière": 6.991}, {"distance_Å": 2.0, "r²SCAN": -4.345, "LDA": -7.114, "PBE0": -3.882, "ωB97M-V": -3.43, "Hartree–Fock": 2.32, "ZBL": 12.06, "Kr–C": 2.731, "Molière": 2.665}], "closest_approach": {"about": "The turning point of a head-on collision with that energy in the centre-of-mass frame, by interpolating each method's energies.", "values": [{"energy_eV": 1, "distance_Å": {"r²SCAN": 1.717, "LDA": 1.658, "PBE0": 1.726, "ωB97M-V": 1.737, "ZBL": 2.88, "Kr–C": 2.226, "Molière": 2.205}, "formulas'_errors_in_%_of_r²SCAN's_distance": {"ZBL": 67.7, "Kr–C": 29.6, "Molière": 28.4}, "of_the_methods_but_Hartree–Fock": {"spread_in_%_of_r²SCAN's_distance": 4.6, "against_ZBL": "all stop the atoms closer together"}}, {"energy_eV": 3, "distance_Å": {"r²SCAN": 1.675, "LDA": 1.626, "PBE0": 1.682, "ωB97M-V": 1.689, "Hartree–Fock": 1.935, "ZBL": 2.48, "Kr–C": 1.979, "Molière": 1.975}, "formulas'_errors_in_%_of_r²SCAN's_distance": {"ZBL": 48.0, "Kr–C": 18.1, "Molière": 17.9}, "of_the_methods_but_Hartree–Fock": {"spread_in_%_of_r²SCAN's_distance": 3.8, "against_ZBL": "all stop the atoms closer together"}}, {"energy_eV": 10, "distance_Å": {"r²SCAN": 1.574, "LDA": 1.54, "PBE0": 1.577, "ωB97M-V": 1.581, "Hartree–Fock": 1.672, "ZBL": 2.062, "Kr–C": 1.713, "Molière": 1.726}, "formulas'_errors_in_%_of_r²SCAN's_distance": {"ZBL": 31.0, "Kr–C": 8.8, "Molière": 9.7}, "of_the_methods_but_Hartree–Fock": {"spread_in_%_of_r²SCAN's_distance": 2.6, "against_ZBL": "all stop the atoms closer together"}}, {"energy_eV": 30, "distance_Å": {"r²SCAN": 1.421, "LDA": 1.403, "PBE0": 1.421, "ωB97M-V": 1.423, "Hartree–Fock": 1.457, "ZBL": 1.71, "Kr–C": 1.475, "Molière": 1.503}, "formulas'_errors_in_%_of_r²SCAN's_distance": {"ZBL": 20.4, "Kr–C": 3.8, "Molière": 5.8}, "of_the_methods_but_Hartree–Fock": {"spread_in_%_of_r²SCAN's_distance": 1.4, "against_ZBL": "all stop the atoms closer together"}}, {"energy_eV": 100, "distance_Å": {"r²SCAN": 1.205, "LDA": 1.198, "PBE0": 1.205, "ωB97M-V": 1.205, "Hartree–Fock": 1.215, "ZBL": 1.366, "Kr–C": 1.221, "Molière": 1.263}, "formulas'_errors_in_%_of_r²SCAN's_distance": {"ZBL": 13.3, "Kr–C": 1.3, "Molière": 4.8}, "of_the_methods_but_Hartree–Fock": {"spread_in_%_of_r²SCAN's_distance": 0.6, "against_ZBL": "all stop the atoms closer together"}}, {"energy_eV": 300, "distance_Å": {"r²SCAN": 0.99, "LDA": 0.987, "PBE0": 0.99, "ωB97M-V": 0.99, "Hartree–Fock": 0.993, "ZBL": 1.091, "Kr–C": 0.998, "Molière": 1.05}, "formulas'_errors_in_%_of_r²SCAN's_distance": {"ZBL": 10.2, "Kr–C": 0.8, "Molière": 6.1}, "of_the_methods_but_Hartree–Fock": {"spread_in_%_of_r²SCAN's_distance": 0.3, "against_ZBL": "all stop the atoms closer together"}}, {"energy_eV": 1000, "distance_Å": {"r²SCAN": 0.765, "LDA": 0.764, "PBE0": 0.765, "ωB97M-V": 0.765, "Hartree–Fock": 0.765, "ZBL": 0.829, "Kr–C": 0.769, "Molière": 0.826}, "formulas'_errors_in_%_of_r²SCAN's_distance": {"ZBL": 8.3, "Kr–C": 0.5, "Molière": 8.0}, "of_the_methods_but_Hartree–Fock": {"spread_in_%_of_r²SCAN's_distance": 0.2, "against_ZBL": "all stop the atoms closer together"}}, {"energy_eV": 3000, "distance_Å": {"r²SCAN": 0.582, "LDA": 0.581, "PBE0": 0.582, "ωB97M-V": 0.582, "Hartree–Fock": 0.582, "ZBL": 0.622, "Kr–C": 0.581, "Molière": 0.633}, "formulas'_errors_in_%_of_r²SCAN's_distance": {"ZBL": 6.9, "Kr–C": -0.1, "Molière": 8.7}, "of_the_methods_but_Hartree–Fock": {"spread_in_%_of_r²SCAN's_distance": 0.1, "against_ZBL": "all stop the atoms closer together"}}]}, "momentum_transfer_cross_section": {"about": "The classical scattering integral of 1 − cos θ over the impact area, at that energy in the centre-of-mass frame, by our own quadrature. A calculated curve counts only where it's positive, so the pair's attraction is left out. The nuclear stopping is the energy that the moving atom loses to one at rest, integrated over the impact area, and so is that area times half its loss in a head-on collision. It's for the elements' mean masses, and leaves out electronic stopping.", "values": [{"energy_eV": 100, "area_Å²": {"r²SCAN": 5.11, "LDA": 5.04, "PBE0": 5.11, "ωB97M-V": 5.11, "ZBL": 6.68, "Kr–C": 5.23, "Molière": 5.54}, "formulas'_errors_in_%_of_r²SCAN's_area": {"ZBL": 30.7, "Kr–C": 2.3, "Molière": 8.4}, "nuclear_stopping": {"W on Ir": {"energy_in_the_laboratory_eV": 196, "eV_Å²": {"r²SCAN": 500.0, "ZBL": 653.0}}, "Ir on W": {"energy_in_the_laboratory_eV": 205, "eV_Å²": {"r²SCAN": 523.0, "ZBL": 683.0}}}}, {"energy_eV": 300, "area_Å²": {"r²SCAN": 3.54, "LDA": 3.52, "PBE0": 3.54, "ωB97M-V": 3.54, "ZBL": 4.32, "Kr–C": 3.57, "Molière": 3.91}, "formulas'_errors_in_%_of_r²SCAN's_area": {"ZBL": 22.0, "Kr–C": 0.8, "Molière": 10.2}, "nuclear_stopping": {"W on Ir": {"energy_in_the_laboratory_eV": 587, "eV_Å²": {"r²SCAN": 1040.0, "ZBL": 1270.0}}, "Ir on W": {"energy_in_the_laboratory_eV": 614, "eV_Å²": {"r²SCAN": 1090.0, "ZBL": 1330.0}}}}, {"energy_eV": 1000, "area_Å²": {"r²SCAN": 2.17, "LDA": 2.16, "PBE0": 2.17, "ωB97M-V": 2.17, "ZBL": 2.56, "Kr–C": 2.19, "Molière": 2.49}, "formulas'_errors_in_%_of_r²SCAN's_area": {"ZBL": 17.8, "Kr–C": 0.9, "Molière": 14.8}, "nuclear_stopping": {"W on Ir": {"energy_in_the_laboratory_eV": 1956, "eV_Å²": {"r²SCAN": 2120.0, "ZBL": 2500.0}}, "Ir on W": {"energy_in_the_laboratory_eV": 2046, "eV_Å²": {"r²SCAN": 2220.0, "ZBL": 2610.0}}}}, {"energy_eV": 3000, "area_Å²": {"r²SCAN": 1.29, "LDA": 1.28, "PBE0": 1.29, "ωB97M-V": 1.29, "ZBL": 1.49, "Kr–C": 1.29, "Molière": 1.52}, "formulas'_errors_in_%_of_r²SCAN's_area": {"ZBL": 15.4, "Kr–C": 0.4, "Molière": 18.0}, "nuclear_stopping": {"W on Ir": {"energy_in_the_laboratory_eV": 5869, "eV_Å²": {"r²SCAN": 3780.0, "ZBL": 4360.0}}, "Ir on W": {"energy_in_the_laboratory_eV": 6137, "eV_Å²": {"r²SCAN": 3950.0, "ZBL": 4560.0}}}}]}, "electronic_states": {"about": "In r²SCAN. The screening is the energy as a share of the bare nuclei's repulsion. The spin is the excess of electrons with one spin over those with the other, or 2S. Where S² is well over S(S + 1), the determinant mixes several spin states, and its spin needn't be the true ground state's. Other methods' spins are given where their lowest configuration's differs. A dipole is positive if the second atom's end is. The next configuration's energy is over the lowest's, and is given only where one that was run lies within 1 eV. It has to differ in its numbers of σ, π, δ or φ electrons, or of doubly filled orbitals.", "values": [{"distance_Å": 0.45, "screening": 0.0412, "electrons": "49 σ, 64 π, 30 δ, 8 φ", "spin": 3, "S²": 3.76, "highest_filled_level_eV": -3.62, "dipole_D": -0.93, "next_configuration_eV": 0.8, "starts_tried": 17}, {"distance_Å": 0.5, "screening": 0.0322, "electrons": "50 σ, 64 π, 29 δ, 8 φ", "spin": 1, "S²": 0.76, "highest_filled_level_eV": -2.98, "dipole_D": -0.7, "next_configuration_eV": 0.88, "starts_tried": 18}, {"distance_Å": 0.6, "screening": 0.0195, "electrons": "51 σ, 64 π, 28 δ, 8 φ", "spin": 1, "S²": 0.75, "highest_filled_level_eV": -4.07, "dipole_D": -2.33, "next_configuration_eV": 0.31, "starts_tried": 21}, {"distance_Å": 0.7, "screening": 0.0124, "electrons": "52 σ, 63 π, 28 δ, 8 φ", "spin": 3, "S²": 3.76, "highest_filled_level_eV": -4.49, "dipole_D": 0.02, "next_configuration_eV": 0.24, "starts_tried": 22}, {"distance_Å": 0.8, "screening": 0.00803, "electrons": "53 σ, 62 π, 28 δ, 8 φ", "spin": 3, "S²": 3.76, "highest_filled_level_eV": -4.67, "dipole_D": -2.64, "next_configuration_eV": 0.39, "starts_tried": 25}, {"distance_Å": 0.9, "screening": 0.00526, "electrons": "53 σ, 62 π, 28 δ, 8 φ", "spin": 3, "S²": 3.76, "highest_filled_level_eV": -4.74, "dipole_D": -1.93, "next_configuration_eV": 0.37, "starts_tried": 25}, {"distance_Å": 1.0, "screening": 0.00348, "electrons": "53 σ, 62 π, 28 δ, 8 φ", "spin": 3, "S²": 3.76, "highest_filled_level_eV": -4.85, "dipole_D": -1.7, "spin_in_other_methods": {"Hartree–Fock": 5}, "next_configuration_eV": 0.11, "starts_tried": 20}, {"distance_Å": 1.1, "screening": 0.0023, "electrons": "52 σ, 62 π, 29 δ, 8 φ", "spin": 3, "S²": 3.8, "highest_filled_level_eV": -4.18, "dipole_D": -2.35, "spin_in_other_methods": {"Hartree–Fock": 5}, "next_configuration_eV": 0.02, "starts_tried": 25}, {"distance_Å": 1.2, "screening": 0.0015, "electrons": "53 σ, 61 π, 29 δ, 8 φ", "spin": 3, "S²": 3.76, "highest_filled_level_eV": -4.22, "dipole_D": -1.3, "next_configuration_eV": 0.21, "starts_tried": 42}, {"distance_Å": 1.3, "screening": 0.000955, "electrons": "53 σ, 60 π, 30 δ, 8 φ", "spin": 3, "S²": 3.76, "highest_filled_level_eV": -3.28, "dipole_D": -0.82, "next_configuration_eV": 0.28, "starts_tried": 35}, {"distance_Å": 1.4, "screening": 0.000581, "electrons": "53 σ, 60 π, 30 δ, 8 φ", "spin": 3, "S²": 3.76, "highest_filled_level_eV": -3.44, "dipole_D": -0.78, "next_configuration_eV": 0.6, "starts_tried": 41}, {"distance_Å": 1.5, "screening": 0.000326, "electrons": "53 σ, 60 π, 30 δ, 8 φ", "spin": 3, "S²": 3.76, "highest_filled_level_eV": -3.59, "dipole_D": -0.82, "next_configuration_eV": 0.64, "starts_tried": 37}, {"distance_Å": 1.6, "screening": 0.000154, "electrons": "53 σ, 60 π, 30 δ, 8 φ", "spin": 3, "S²": 3.77, "highest_filled_level_eV": -3.73, "dipole_D": -0.96, "next_configuration_eV": 0.68, "starts_tried": 34}, {"distance_Å": 1.8, "screening": -3.5e-05, "electrons": "53 σ, 60 π, 30 δ, 8 φ", "spin": 3, "S²": 3.78, "highest_filled_level_eV": -4.04, "dipole_D": -1.45, "starts_tried": 34}, {"distance_Å": 2.0, "screening": -0.000106, "electrons": "53 σ, 60 π, 30 δ, 8 φ", "spin": 3, "S²": 3.79, "highest_filled_level_eV": -4.31, "dipole_D": -2.05, "next_configuration_eV": 0.81, "starts_tried": 25}]}, "convergence_with_the_basis": [{"distance_Å": 0.6, "r²SCAN_eV": {"double_zeta": 2690.1, "triple_zeta": 2662.8, "quadruple_zeta": 2656.5}, "triple_over_quadruple_in_%": 0.2}, {"distance_Å": 1.0, "r²SCAN_eV": {"double_zeta": 291.1, "triple_zeta": 285.1, "quadruple_zeta": 281.8}, "triple_over_quadruple_in_%": 1.2}, {"distance_Å": 1.4, "r²SCAN_eV": {"double_zeta": 35.15, "triple_zeta": 34.03, "quadruple_zeta": 33.47}, "triple_over_quadruple_in_%": 1.7}, {"distance_Å": 1.6, "r²SCAN_eV": {"double_zeta": 8.434, "triple_zeta": 7.875, "quadruple_zeta": 7.668}, "triple_over_quadruple_in_%": 2.7}], "against_VASP": {"about": "How close VASP's PAW files can come. These are other runs than those above: r²SCAN without spin and with Fermi smearing of 0.3 eV, for the pair and its atoms, so that both codes treat spin and occupations alike. The values are free energies. VASP had its PBE-made files, a cubic box of 11 Å and the stated cutoff. Its error is against PySCF with all electrons, and includes those of its frozen cores, its overlapping spheres, its cutoff and its box, and that of PySCF's basis. The box's reached 3.5% in tests with Cs, at 3 eV. VASP's error is given as a percentage only where the all-electron repulsion is over 3 eV. A null is a run that didn't converge or finish, as VASP's may not where its spheres overlap far.", "values": [{"distance_Å": 1.2, "all_electrons_eV": 99.08, "VASP_eV": {"W and Ir at 400 eV": 28.9, "W_sv and Ir at 400 eV": 76.3, "W_sv_GW and Ir_sv_GW at 900 eV": 108.7}, "error_in_%": {"W and Ir at 400 eV": -70.8, "W_sv and Ir at 400 eV": -23.0, "W_sv_GW and Ir_sv_GW at 900 eV": 9.7}}, {"distance_Å": 1.3, "all_electrons_eV": 56.89, "VASP_eV": {"W and Ir at 400 eV": 16.4, "W_sv and Ir at 400 eV": 46.41, "W_sv_GW and Ir_sv_GW at 900 eV": 62.97}, "error_in_%": {"W and Ir at 400 eV": -71.2, "W_sv and Ir at 400 eV": -18.4, "W_sv_GW and Ir_sv_GW at 900 eV": 10.7}}, {"distance_Å": 1.4, "all_electrons_eV": 30.79, "VASP_eV": {"W and Ir at 400 eV": 8.558, "W_sv and Ir at 400 eV": 26.52, "W_sv_GW and Ir_sv_GW at 900 eV": 34.0}, "error_in_%": {"W and Ir at 400 eV": -72.2, "W_sv and Ir at 400 eV": -13.9, "W_sv_GW and Ir_sv_GW at 900 eV": 10.4}}, {"distance_Å": 1.5, "all_electrons_eV": 14.68, "VASP_eV": {"W and Ir at 400 eV": 2.909, "W_sv and Ir at 400 eV": 13.39, "W_sv_GW and Ir_sv_GW at 900 eV": 16.19}, "error_in_%": {"W and Ir at 400 eV": -80.2, "W_sv and Ir at 400 eV": -8.8, "W_sv_GW and Ir_sv_GW at 900 eV": 10.3}}, {"distance_Å": 1.6, "all_electrons_eV": 4.815, "VASP_eV": {"W and Ir at 400 eV": -1.312, "W_sv and Ir at 400 eV": 4.816, "W_sv_GW and Ir_sv_GW at 900 eV": 5.477}, "error_in_%": {"W and Ir at 400 eV": -127.2, "W_sv and Ir at 400 eV": 0.0, "W_sv_GW and Ir_sv_GW at 900 eV": 13.7}}, {"distance_Å": 1.8, "all_electrons_eV": -4.541, "VASP_eV": {"W and Ir at 400 eV": -6.122, "W_sv and Ir at 400 eV": -4.082, "W_sv_GW and Ir_sv_GW at 900 eV": -4.424}}, {"distance_Å": 2.0, "all_electrons_eV": -7.202, "VASP_eV": {"W and Ir at 400 eV": -7.588, "W_sv and Ir at 400 eV": -6.948, "W_sv_GW and Ir_sv_GW at 900 eV": -7.173}}, {"distance_Å": 2.2, "all_electrons_eV": -7.175, "VASP_eV": {"W and Ir at 400 eV": -7.219, "W_sv and Ir at 400 eV": -7.052, "W_sv_GW and Ir_sv_GW at 900 eV": -7.152}}, {"distance_Å": 2.4, "all_electrons_eV": -6.177, "VASP_eV": {"W and Ir at 400 eV": -6.127, "W_sv and Ir at 400 eV": -6.104, "W_sv_GW and Ir_sv_GW at 900 eV": -6.15}}]}, "notes_on_the_results": {"doubts": ["It has no MP2 or CCSD(T), since these atoms' levels have no common gap under which to freeze their cores and leave few enough electrons."]}, "run_times": ["a free atom's levels in PySCF, in r²SCAN and then Hartree–Fock, to choose its frozen core, 2 runs (1 atoms): 10 to 18 s each on 16 vCPUs (AMD EPYC).", "all-electron runs of a free atom in PySCF: a search of its configurations in r²SCAN, and then LDA, PBE0, ωB97M-V, Hartree–Fock, 2 runs (1 atoms): 261 to 307 s each on 16 vCPUs (AMD EPYC).", "all-electron runs of the pair at each distance in PySCF: a search of its configurations in r²SCAN, and then LDA, PBE0, ωB97M-V, Hartree–Fock (2 atoms): 20,734 s on 32 vCPUs (AMD EPYC).", "a search of the pair's configurations, in all-electron Hartree–Fock in PySCF (2 atoms): 6,870 s on 32 vCPUs (AMD EPYC).", "all-electron runs of a free atom in PySCF, from each high-spin filling of its s and d orbitals: r²SCAN, LDA, PBE0, ωB97M-V, Hartree–Fock, 2 runs (1 atoms): 156 to 792 s each on 16 vCPUs (AMD EPYC, Intel Xeon).", "all-electron r²SCAN single points without spin in PySCF, of the pair and its atoms (2 atoms): 677 s on 16 vCPUs (AMD EPYC)."]}